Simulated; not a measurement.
{"formula": "Tb2Ti2O5S2", "space_group": "I4/mmm", "property": "point defect", "of": {"defect": "F on O's site", "site": ["O", "8g", 0, 0.5, 0.099]}, "method": {"name": "HSE06 supercell at one k-point, with the atoms held where r²SCAN left them after a search in PBEsol, and corrected for its size", "program": "VASP 6.6.1, with our DFT code for the band gap and the permittivities, and pydefect 0.10.1 for the correction"}, "notes": ["Only the nearest neighbours are listed, so longer bonds may be left out.", "The remaining notes are on the crystal's structure and ground state.", "Tb is calculated as trivalent, with its 4f electrons held in the core, so their moment and levels are left out. Its PAW file is pslibrary's, regenerated with an added f projector that was set by agreement with VASP.", "Tb's filled 4f level can really lie above the anions' bands, and narrow the gap greatly."], "caution": "Some of these results are doubtful; see the notes after them.", "structure": {"cell": {"a": 3.778, "c": 22.951}, "sites": [["Tb", "4e", 0, 0, 0.3339], ["Ti", "4e", 0, 0, 0.0783], ["O", "2a", 0, 0, 0], ["O", "8g", 0, 0.5, 0.099], ["S", "4e", 0, 0, 0.2046]], "relaxed_in": "r²SCAN", "starting_structure": "a measured one from the Crystallography Open Database"}, "values": {"host_band_gap_eV": 1.89, "stable_charges": [1, 0], "further_charges_may_be_stable": true, "transition_levels": [{"charges": "+1/0", "above_valence_band_eV": null, "below_conduction_band_eV": null}]}, "ground_state": {"method": "r²SCAN", "program": "our DFT code", "energy_above_hull_meV_per_atom": 0, "magnetic_order_without_4f_moments": "none"}, "notes_on_the_results": {"notes": ["Charges from +1 to −1 were calculated, in a supercell of 99 atoms whose images lie 11.3 Å apart. There, at one mean-value k-point, away from Γ, VASP relaxed ten defect structures with PBEsol, and then, with r²SCAN, the best at each charge that the defect held. A relaxation stops, often at its first step in the second functional, once it is predicted to gain under 4 meV more in the first or 8 meV in the second, and that gain is counted. One that runs out of steps may have up to 50 meV left. The size correction (after Kumagai and Oba) uses a static permittivity of 24 to 42 by axis. Of two sites it is on the one that is lowest at a charge of +1, by 0.13 eV in PBEsol. Its other charges were started only there, and on another site its levels may differ.", "VASP then ran HSE06 on three of the defect's structures and on the perfect cell, with the atoms held. Those are the states that were stable in r²SCAN or might become so, and the hybrid hasn't tested any other charge. The valence-band top is the perfect cell's highest level, moved by r²SCAN's step from its k-point to the true top, and the gap of 1.9 eV is HSE06's by our DFT code. The 4f electrons of Tb are held in the core, so any band edge, level or trapping that they would bring is left out.", "A carrier is widely spread in the hybrid. In so small a cell its exchange with itself and the size correction then make its level too deep, so that isn't settled.", "As the Fermi level rises through the gap, the defect's charge goes from +1 to 0. (+1/0) isn't settled, and came out 1.74 eV above the valence-band top and 0.15 eV below the conduction-band bottom. No negative state was found to be stable in the gap (but no starting structure put a second electron into the first one's distortion).", "Counting from the valence-band top, the study from r²SCAN's energies, in the same gap, has (+1/0) at 1.69 eV. That study's energy at a charge of 0 isn't plain r²SCAN's, whose self-interaction tends to spread a carrier. The trapped electron's energy is taken from its orbital, as calculated in the same structure without that carrier. Not all of that study's levels are settled.", "At a charge of +1, it has 2 Ti at 2.07 Å and 2 Tb at 2.56 Å, where O had 2 Ti at 1.95 Å and 2 Tb at 2.44 Å. At a charge of 0, with one unpaired electron and 40% of the atoms' spin on two Ti, it has 2 Ti at 2.06 Å and 2 Tb at 2.55 Å, where O had 2 Ti at 1.95 Å and 2 Tb at 2.44 Å.", "At a charge of 0 a carrier has a wide orbital, which in so small a cell gains up to 0.09 eV too much by exchange with itself, so it may be bound that much less.", "At a charge of −1 the extra electrons spread widely from each of the search's usual starting structures that settled in PBEsol, whose conduction band lies too low. So three distorted starting structures were relaxed again at a k-point where that band lies 0.49 eV higher. None gave a settled structure with those electrons localised in the gap. A DX centre isn't ruled out.", "The remaining notes are on the crystal's structure and ground state.", "At its size, the gap in r²SCAN is typically 20 to 40% too narrow, by our tests, and can be under half the real one."], "on_the_method": {"known_error": "Twenty donors' levels were 0.13 eV from measured ones on average, but the eight deeper than 0.1 eV were 0.3 off and the worst 1.2."}}, "run_times": {"this_property": ["Our DFT code, r²SCAN single point (11 atoms, 72 k-points): 11 s on 4 vCPUs (AMD EPYC).", "Our DFT code, HSE06 single point with band energies (11 atoms, 147 k-points, bands at 1 k-point): 84 s on 16 vCPUs (AMD EPYC).", "Our DFT code, r²SCAN single point with band energies (11 atoms, 144 k-points, bands at 4 k-points): 11 s on 4 vCPUs (AMD EPYC).", "Our DFT code, r²SCAN DFPT Γ-point phonons, permittivity and Born charges with their ground state (11 atoms, 128 k-points, 512-point k-mesh for the field's response in a reduced basis, 1,536-point k-mesh for the sum of the electric susceptibility): 8.1 min on 16 vCPUs (AMD EPYC).", "pydefect, finite-size charge corrections, 13 runs: 2 to 4 s each on 4 vCPUs, summing to 34 s.", "Its runs, timed or not, include those on the perfect crystal, and the semilocal search for the defect's structures."]}}